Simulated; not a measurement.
{"formula": "Mg4Ag15Sn", "space_group": "P4/mmm", "property": "relaxed structure and formation energy", "method": {"name": "r²SCAN", "program": "dft", "known_error": "On alloys and other crystals with few anions or none in our tests, it missed measured formation enthalpies by 0.05 eV per atom and volumes by 1.5% on average. Its competing phases and elements may have used any of our builds. Put on one zero, their energies agreed within 0.13 meV per atom in nine of ten, but about one magnetic run in fifty ended in another state."}, "notes": ["A learned potential took the relaxation's first steps, and DFT finished it. No distortion of lower symmetry was looked for, except any that an order of spins or orbitals brings, so the crystal may be unstable against one.", "The values with spin–orbit coupling rest on a further run, with no atom moved. All the others leave it out.", "The hull is built from a list of measured and predicted phases of these elements, in the same method. Most of those were relaxed by a learned potential and then loosely by DFT, which in a few left the potential's cell as it was.", "In our tests the cohesive energies of 22 transition metals missed by 0.4 eV per atom on average, and a compound carries its elements' errors in proportion.", "The states at the Fermi level are averaged over about 0.1 eV.", "A label such as Mg1 counts that element's sites, in the structure's order.", "The formation energy is relative to hcp Mg, fcc Ag and grey Sn.", "Our list of phases has no other structure of this formula, so none was compared.", "r²SCAN puts grey tin, the reference for Sn, about 0.1 eV per atom too far below white tin, the metal (against the real difference in Mehl et al., arXiv:2010.07168). So a metal's formation energy can be about 0.1 eV too high for each Sn atom, as our fit to measured intermetallics also finds, with a wide scatter. That changes its energy above the hull only where elemental Sn is a competing phase."], "structure": {"cell": {"a": 4.16, "c": 20.49}, "sites": [["Mg", "2g", 0, 0, 0.2037], ["Mg", "2g", 0, 0, 0.4013], ["Ag", "1c", 0.5, 0.5, 0], ["Ag", "2e", 0, 0.5, 0.5], ["Ag", "2h", 0.5, 0.5, 0.2033], ["Ag", "2h", 0.5, 0.5, 0.4012], ["Ag", "4i", 0, 0.5, 0.1045], ["Ag", "4i", 0, 0.5, 0.3025], ["Sn", "1a", 0, 0, 0]], "relaxed_in": "r²SCAN", "before_relaxation": {"source": "a calculated one from the Alexandria database", "space_group": "P4/mmm", "cell": {"a": 4.172, "c": 20.954}, "sites": [["Mg", "2g", 0, 0, 0.2024], ["Mg", "2g", 0, 0, 0.4013], ["Ag", "1c", 0.5, 0.5, 0], ["Ag", "2e", 0, 0.5, 0.5], ["Ag", "2h", 0.5, 0.5, 0.2027], ["Ag", "2h", 0.5, 0.5, 0.401], ["Ag", "4i", 0, 0.5, 0.1041], ["Ag", "4i", 0, 0.5, 0.3018], ["Sn", "1a", 0, 0, 0]]}}, "values": {"formation_energy_eV_per_atom": -0.092, "energy_above_hull_meV_per_atom": 13, "cohesive_energy_eV_per_atom": 2.75, "band_gap_eV": 0.0, "states_at_fermi_level_per_eV_per_atom": 0.32, "unenhanced_sommerfeld_coefficient_mJ_per_K2_per_mol_of_atoms": 0.77, "density_g_per_cm3": 8.59, "volume_Å3_per_atom": 17.73, "magnetic_order": "none", "formation_energy_with_spin_orbit_eV_per_atom": -0.092, "band_gap_with_spin_orbit_eV": 0.0, "states_at_fermi_level_with_spin_orbit_per_eV_per_atom": 0.33, "dimensions_of_bonding": 3, "is_polar": false, "nearest_neighbours_Å": {"Ag–Ag": 2.9, "Mg–Ag": 2.9, "Ag–Sn": 2.94}, "neighbours": {"Mg1 and Mg2": "12 Ag at 2.90 to 2.94 Å [cuboctahedron]", "Ag1": "4 Sn at 2.94 Å and 8 Ag at 2.99 Å [cuboctahedron]", "Ag2 and Ag6": "4 Mg at 2.90 Å and 8 Ag at 2.90 to 2.94 Å [cuboctahedron]", "Ag3 and Ag4": "8 Ag at 2.90 to 2.91 Å and 4 Mg at 2.94 Å [cuboctahedron]", "Ag5": "8 Ag (2 at 2.90, 4 at 2.94 and 2 at 2.99 Å), 2 Mg at 2.91 Å and 2 Sn at 2.99 Å [cuboctahedron]", "Sn": "12 Ag (4 at 2.94 and 8 at 2.99 Å) [cuboctahedron]"}, "lowest_mixture_of_other_formulas": [{"formula": "Mg3Ag13", "space_group": "P4mm", "share_of_atoms": 0.6, "formation_energy_eV_per_atom": -0.098, "structure_is_by_analogy": true}, {"formula": "MgAg3", "space_group": "Cmcm", "share_of_atoms": 0.35, "formation_energy_eV_per_atom": -0.13, "structure_is_by_analogy": true}, {"formula": "Sn", "share_of_atoms": 0.05}], "energy_above_that_mixture_meV_per_atom": 13}, "notes_on_the_results": {"notes": ["The relaxed crystal is itself among the listed phases, one from Alexandria.", "No lower state came from starting with parallel spins."]}, "run_times": {"relaxation_and_ground_state": ["The learned potential PET-MAD, first guess at the structure, which DFT may not use (20 atoms): 19 s on 4 vCPUs (Intel Xeon).", "r²SCAN single point, 2 runs (20 atoms): 30 s (98 k-points, light settings) and 34 s (32 k-points, spin-polarised) on 4 vCPUs (Intel Xeon).", "r²SCAN single point, 3 runs (20 atoms): from 23 s (98 k-points, spin-polarised, light settings) to 40 s (676 k-points) on 16 vCPUs (Intel Xeon), summing to 96 s.", "r²SCAN relaxation, 2 runs (20 atoms): 30 s (128 k-points, 5 steps) and 71 s (676 k-points, 4 steps) on 16 vCPUs (Intel Xeon).", "r²SCAN single point with band energies (20 atoms, 128 k-points, bands at 77 k-points): 38 s on 16 vCPUs (Intel Xeon).", "r²SCAN single point with density of states (20 atoms, 50 k-points, 400-point k-mesh for the density of states): 25 s on 16 vCPUs (Intel Xeon).", "r²SCAN+SOC single point with density of states (20 atoms, 50 k-points, 400-point k-mesh for the density of states): 63 s on 16 vCPUs (Intel Xeon).", "Together these used 92 vCPU-minutes."]}}